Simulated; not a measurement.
{"fragment": "SiCl2I2", "formula": "SiCl2I2", "face": "PtSi(011)", "about": "Part of a network of reactions for the thermal atomic layer deposition of PtSi on itself. The slab was cut from the crystal at rev-vdW-DF2's lattice (a = 5.657, b = 3.626, c = 5.967 Å), and is 8.2 Å thick, with its lowest 50% of atoms held and Si outermost. In rev-vdW-DF2 it had the lowest surface energy of 37 endings of 9 low-index faces that aren't polar, each in its smallest cell, at chemical potentials midway between those of the film's equilibria with its two neighbouring solids. In rev-vdW-DF2's tests of this slab with Cl, CO and an adatom, a finer k-mesh than the energies' moved an energy of adsorption by up to 0.02 eV (1.4%), and more held layers by 0.11 eV (9.7%), where the percentages are of those energies' mean size.", "method": "Plane-wave PAW DFT. rev-vdW-DF2 made the structures and vibrations, from starts that learned potentials proposed, and r²SCAN+rVV10, optB88-vdW and RPBE are single points on those structures. optB88-vdW is close kin to rev-vdW-DF2, so their agreement shows little, and RPBE has no dispersion, so it binds large fragments too weakly. A star marks what is adsorbed. Each fragment is alone in its cell on a clean face, where a film that grows is crowded and rough. Energies are electronic, with no zero-point energy unless they say so. The slab is Pt48Si48, with its lowest 48 atoms held, in a cell of 1.58 nm² by 27.5 Å, with a dipole correction. Its k-mesh is 2×2 shifted for structures and 2×2 shifted for energies, which are extrapolated from a Gaussian smearing of 0.2 eV. Each energy had a search for lower electronic states. rev-vdW-DF2's also tested for a magnet, and the other methods have spin only where it found one. Free molecules and solids were relaxed in rev-vdW-DF2 too, in cells and meshes of their own, and each method has one cutoff for them and the slab. Atoms count as bonded within 1.22 times the sum of their covalent radii plus 0.1 Å, and hollows of different stacking aren't told apart. Wavenumbers are with the slab held still, so by the reduced mass the stretch of a bond to one of its atoms is too low, by up to about half where that atom is much the lighter.", "search": "The learned potential PET-MAD relaxed 112 starts, which were made by bringing the free molecule down onto the face, so a form that lies behind a barrier isn't among them. It then tried 96 changes to the lowest. Another learned potential relaxed 144 more starts. DFT relaxed 6 of the proposed structures.", "known_errors": ["Against 9 binding energies of H, O and small molecules on Ru, Rh and Ir, derived from measurements, the mean absolute error was 0.33 eV (29% of the mean size) in rev-vdW-DF2, 0.49 (43%) in r²SCAN+rVV10, 0.33 (29%) in optB88-vdW and 0.29 (25%) in RPBE. In rev-vdW-DF2, all of them were too strong. RPBE's error is mostly that of NH₃ and two alkanes, which it binds too weakly or not at all. In rev-vdW-DF2, 7 differences between them of over 0.2 eV (0.61 on average) were 25% off, and 100% had the right sign. So rev-vdW-DF2 missed our pass mark (0.2 eV and 25%, with differences under 50% off and 85% right in sign). Trends between faces are barely tested. No measured case had a halogen, a precursor or a large ligand, or was on Mo or a compound.", "A random 75 early fragments were searched again, about three times as hard and from another seed. In rev-vdW-DF2 that found a state over 0.1 eV lower (3% of a mean formation energy) in 6 of them, by at most 0.8 eV. The larger ones among them had had about 50 to 65 starts on PET-MAD, where later ones have 112."], "adsorption_energy_eV": {"reaction": "SiCl2I2(g) → SiCl2I2*", "rev-vdW-DF2": -0.59, "r²SCAN+rVV10": -0.64, "optB88-vdW": -0.71, "RPBE": 0.3, "range": "1.01 eV, 180% of their mean size (0.12 eV without RPBE)", "signs": "differ, but only by RPBE's"}, "formation_energy_eV": {"reaction": "2 HCl(g) + SiH4(g) + 2 HI(g) → SiCl2I2* + 4 H2(g)", "rev-vdW-DF2": -3.45, "r²SCAN+rVV10": -3.63, "optB88-vdW": -3.67, "RPBE": -2.2, "range": "1.47 eV, 45% of their mean size (0.22 eV without RPBE)", "signs": "agree"}, "desorption": {"about": "Whole, by detailed balance with an ideal gas, assuming that every collision sticks with no barrier, on 15 sites a nm². It may react sooner. The adsorbate's atoms vibrate harmonically on a rigid slab, with imaginary modes and those under 50 cm⁻¹ raised to that, which understates the entropy of what is loosely bound.", "°C": [200, 300, 400], "rev-vdW-DF2_zero_point_change_on_adsorbing_eV": 0.01, "free_energy_of_adsorption_at_10_Pa_eV": {"rev-vdW-DF2": [0.75, 1.02, 1.28], "r²SCAN+rVV10": [0.7, 0.96, 1.22], "optB88-vdW": [0.62, 0.89, 1.15]}, "log10_rate_constant_per_s": {"rev-vdW-DF2": [11.7, 12.5, 13.1], "r²SCAN+rVV10": [11.0, 12.0, 12.7], "optB88-vdW": [10.3, 11.4, 12.2], "range": [1.4, 1.1, 0.9]}, "unbound_at_this_structure_or_too_weakly_bound_for_a_rate_in": ["RPBE"]}, "in_rev-vdW-DF2": {"bonded": "no bond to the slab", "bonds_to_the_slab_Å": "none, and the nearest contact is 3.51 Å", "own_bonds_Å": {"Cl1–Si2": 2.05, "Si2–Cl3": 2.06, "Si2–I4": 2.46, "Si2–I5": 2.46}, "bader_charge_e": -0.01, "bader_charges_e": {"Cl1": -0.71, "Si2": 2.22, "Cl3": -0.72, "I4": -0.41, "I5": -0.38}, "work_function_eV": {"clean": 5.07, "with_it": 5.01}, "largest_move_of_a_slab_atom_Å": 0.04, "wavenumbers_cm-1": "6 10 15 24 26 31 74 98 131 141 146 248 387 507 559", "poses_and_their_eV_above_it_on_the_structures_mesh": [["no bond to the slab", 0.0], ["no bond to the slab", 0.02]], "structure_Å": "Cl1 0.00 0.00 5.79; Si2 -0.16 0.15 3.76; Cl3 -2.10 0.64 3.29; I4 1.33 1.93 2.95; I5 0.43 -1.98 2.68"}, "doubts": ["Some of these results are doubtful; see the notes after them."], "notes_on_the_results": {"doubts": ["It has a pose 0.93 eV lower in rev-vdW-DF2 that counts as broken, though its Si–I distance is only 3.17 Å, so its energy depends on where a bond is taken to end.", "In DFT 1 of its 6 starts didn't stay whole, and the lowest of those became SiCl2I* + I*, so this minimum may be a high and short-lived one, whose energy is no guide to how strongly the face binds it."]}, "run_times": ["a search for a fragment's poses with the learned potential PET-MAD (101 atoms): 483 s on 16 vCPUs (AMD EPYC).", "relaxations with a learned potential, and not DFT (101 atoms): 19 s on one shared H100.", "rev-vdW-DF2 relaxation of a slab, 7 runs (96 to 101 atoms): 43 to 597 s each on 16 vCPUs (AMD EPYC, Intel Xeon).", "rev-vdW-DF2 single point on a slab, with a search for lower electronic states, 3 runs (96 to 101 atoms): 36 to 480 s each on 16 vCPUs (AMD EPYC, Intel Xeon).", "r²SCAN+rVV10 single point on a slab, with a search for lower electronic states, 2 runs (96 to 101 atoms): 139 to 198 s each on 16 vCPUs (AMD EPYC).", "optB88-vdW single point on a slab, with a search for lower electronic states, 2 runs (96 to 101 atoms): 39 to 103 s each on 16 vCPUs (AMD EPYC, Intel Xeon).", "RPBE single point on a slab, with a search for lower electronic states, 2 runs (96 to 101 atoms): 25 to 54 s each on 16 vCPUs (AMD EPYC).", "rev-vdW-DF2 force constants of an adsorbate by finite differences in the DFT code (101 atoms): 663 s on 16 vCPUs (AMD EPYC)."]}